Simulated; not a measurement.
{"formula": "Li4Ba3As4", "space_group": "Immm", "property": "spin–orbit splittings at the band edges", "method": {"name": "r²SCAN with spin–orbit coupling", "program": "dft", "known_error": "In our tests on 11 semiconductors with no atom heavier than tellurium, r²SCAN's split-off energies were typically 5% under the measured ones (in Carrier and Wei, arXiv:cond-mat/0403409), while its gaps are usually too narrow, and its spin splittings have had only one test against measurement (Sakano et al., arXiv:1205.3005)."}, "notes": ["The bands, and so the gap, were made self-consistent with spin–orbit coupling, with no atom moved.", "The crystal has an inversion, which with time reversal keeps every level twofold, so no band's spins are split.", "Coordinates of k are in the reciprocal axes of the conventional cell."], "caution": "The crystal's structure or ground state is in some doubt; see the notes after the results.", "values": {"r²SCAN_gap_without_the_coupling_eV": 0.25, "r²SCAN_gap_with_the_coupling_eV": 0.25, "valence_top_at": "zone-boundary point k = (0, 0, 1)", "conduction_bottom_at": "near k = (0, 0.49, 0.01)", "valence_spin_splitting_meV": 0, "valence_spin_splitting_coefficient_α_eV_Å": 0, "conduction_spin_splitting_meV": 0, "conduction_spin_splitting_coefficient_α_eV_Å": 0}, "structure": {"cell": {"a": 4.717, "b": 7.209, "c": 15.751}, "sites": [["Li", "8l", 0, 0.3051, 0.3216], ["Ba", "2a", 0, 0, 0], ["Ba", "4j", 0.5, 0, 0.3689], ["As", "4h", 0, 0.1724, 0.5], ["As", "4i", 0, 0, 0.2127]], "relaxed_in": "r²SCAN", "starting_structure": "a measured one from the Crystallography Open Database"}, "ground_state": {"method": "r²SCAN", "program": "dft", "energy_above_hull_meV_per_atom": 0, "magnetic_order": "none"}, "notes_on_the_results": {"notes": ["Without the coupling, neither edge is a threefold level that lies clear of the other bands, so no split-off energy is given.", "The remaining notes are on the crystal's structure and ground state.", "In r²SCAN, a gap as narrow as this crystal's is often half the real one, or less."]}, "run_times": {"this_property": ["r²SCAN+SOC single point with band energies (11 atoms, 60 k-points, with a search for the band edges over many further k-points): 14 s on 16 vCPUs (AMD EPYC)."]}}